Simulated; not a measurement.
{"formula": "MgTe", "space_group": "P6_3/mmc", "property": "point defect", "of": {"defect": "Sb on Te's site"}, "method": {"name": "DD-RSH-CAM supercell at one k-point, with the atoms held where r²SCAN+rVV10 left them after a search in PBEsol, and corrected for its size", "program": "VASP 6.6.1, with our DFT code for the band gap and the permittivities, and pydefect 0.10.1 for the correction", "known_error": "Four deep acceptors' levels were 0.4 to 1.2 eV deeper than measured."}, "notes": ["Charges from +3 to −1 were calculated, in a supercell of 48 atoms whose images lie 10.8 Å apart. There, at one mean-value k-point, away from Γ, VASP relaxed 15 defect structures with PBEsol, and then, with r²SCAN+rVV10, the best at each charge that the defect held. A relaxation stops, often at its first step in the second functional, once it is predicted to gain under 4 meV more in the first or 8 meV in the second, and that gain is counted. One that runs out of steps may have up to 50 meV left. The size correction (after Kumagai and Oba) uses a static permittivity of 16.5 to 19.9 by axis.", "VASP then ran DD-RSH-CAM on six of the defect's structures and on the perfect cell, with the atoms held. Those are the states that were stable in r²SCAN or might become so, and the hybrid hasn't tested any other charge. The valence-band top is the perfect cell's highest level, moved by r²SCAN's step from its k-point to the true top, and the gap of 1.7 eV is DD-RSH-CAM's by our DFT code. These values leave out spin–orbit coupling, which narrows the ground state's gap by 0.25 eV. DD-RSH-CAM's share of exact exchange falls from 100% at short range to 13% at long range, which is the inverse of the crystal's electronic permittivity, and is half way between at 0.4 Å.", "Only the nearest neighbours are listed, so longer bonds may be left out.", "The remaining notes are on the crystal's structure and ground state.", "The gap in r²SCAN+rVV10 is typically 20 to 30% too narrow, by our tests.", "With spin–orbit coupling a gap in r²SCAN+rVV10 is usually too narrow, so it needn't be nearer the real one than the gap without."], "caution": "Some of these results are doubtful; see the notes after them.", "structure": {"cell": {"a": 4.191, "c": 6.839}, "sites": [["Mg", "2a", 0, 0, 0], ["Te", "2c", "1/3", "2/3", 0.25]], "relaxed_in": "r²SCAN+rVV10", "starting_structure": "a calculated one from the Open Quantum Materials Database"}, "values": {"host_band_gap_eV": 1.68, "stable_charges": [3, 1, 0, -1], "further_charges_may_be_stable": true, "transition_levels": [{"charges": "+3/+1", "above_valence_band_eV": 0.12, "below_conduction_band_eV": 1.55}, {"charges": "+1/0", "above_valence_band_eV": 0.27, "below_conduction_band_eV": 1.4}, {"charges": "0/-1", "above_valence_band_eV": 0.42, "below_conduction_band_eV": 1.25}]}, "ground_state": {"method": "r²SCAN+rVV10", "program": "our DFT code", "energy_above_hull_meV_per_atom": 23, "magnetic_order": "none"}, "notes_on_the_results": {"notes": ["As the Fermi level rises through the gap, the defect's charge goes from +3 to +1, then 0, then −1. (+3/+1) lies 0.12 eV above the valence-band top and 1.55 eV below the conduction-band bottom. It takes more than one electron at once, but there the charge +2 lies 0.07 eV higher, so near that a negative U isn't shown. (+1/0) lies 0.27 eV above the valence-band top and 1.40 eV below the conduction-band bottom. (0/−1) lies 0.42 eV above the valence-band top and 1.25 eV below the conduction-band bottom.", "Counting from the valence-band top, the study from r²SCAN+rVV10's energies, in HSE06's gap of 1.5 eV, has (+2/+1) at 0.07 eV; (+1/0) unsettled at 0.11 eV; (0/−1) at 0.54 eV. That puts (+2/+1) 1.44 eV and (0/−1) 0.97 eV below HSE06's conduction-band bottom. That study's energy at a charge of 0 isn't plain r²SCAN's, whose self-interaction tends to spread a carrier. The trapped hole's energy is taken from its orbital, as calculated in the same structure without that carrier.", "At a charge of −1, it has 6 Mg at 2.88 Å, where Te had 6 Mg at 2.96 Å. At a charge of 0, with one unpaired electron and 44% of the atoms' spin on one Sb, it has 6 Mg at 2.91 to 3.06 Å, where Te had 6 Mg at 2.96 Å. At a charge of +1, it has 6 Mg at 2.92 to 3.52 Å and 1 Te at 3.24 Å, where Te had 6 Mg at 2.96 Å, and lies 0.4 Å off the site. At a charge of +3, it has 3 Mg at 2.75 to 3.14 Å and 2 Te at 2.94 to 2.97 Å, where Te had 6 Mg at 2.96 Å (of which 3 Mg are now 3.43 to 4.11 Å away), and lies 1.2 Å off the site, and one Mg atom has moved 0.8 Å away from the defect's site.", "With self-interaction taken out, the study in r²SCAN traps a hole 0.54 eV from the valence-band top, at a charge of 0. Methods can differ by half an eV or more on such a carrier, even on one structure.", "That near the valence-band top, and at so high a charge, (+3/+1) may not lie in the gap at all, given the error of the correction for the cell's size.", "The charge 0 is stable by only 0.07 eV, which is within this method's error, so it may not be stable at all.", "The remaining notes are on the crystal's structure and ground state.", "The crystal lies 23 meV per atom above another structure of this formula, a measured one (COD 1538744) in space group P6_3mc."]}, "run_times": {"this_property": ["Our DFT code, r²SCAN DFPT permittivity and Born charges with their ground state (4 atoms, 196 k-points, 600-point k-mesh for the density and further k-points of its own for the field's response): 27 s on 4 vCPUs (AMD EPYC).", "Our DFT code, RPA@r²SCAN dielectric matrix at one q-point with its ground state (4 atoms, 2×2×2 k-mesh, 934 empty bands, 150 eV screening cutoff): 8 s on 16 vCPUs (AMD EPYC).", "Our DFT code, DD-RSH-CAM single point (4 atoms, 196 k-points): 18 s on 16 vCPUs (AMD EPYC).", "Our DFT code, DD-RSH-CAM's screened stand-in single point with band energies (4 atoms, 196 k-points, bands at 2 k-points): 28 s on 16 vCPUs (AMD EPYC).", "Our DFT code, r²SCAN single point, 2 runs (4 atoms): 4 s (144 k-points) and 6 s (486 k-points) on 4 vCPUs (AMD EPYC).", "Our DFT code, r²SCAN single point with band energies, 3 runs (4 atoms): from 3 s (144 k-points, bands at 21 k-points) to 7 s (144 k-points, bands at 65 k-points) on 4 vCPUs (AMD EPYC), summing to 15 s.", "Our DFT code, HSE06 single point with band energies (4 atoms, 196 k-points, bands at 2 k-points): 23 s on 16 vCPUs (AMD EPYC).", "Our DFT code, r²SCAN DFPT Γ-point phonons, permittivity and Born charges with their ground state (4 atoms, 196 k-points, 600-point k-mesh for the density and further k-points of its own for the field's response): 49 s on 4 vCPUs (AMD EPYC).", "pydefect, finite-size charge corrections, 26 runs: 2 to 4 s each on 4 vCPUs, summing to 63 s.", "Its runs, timed or not, include those on the perfect crystal, and the semilocal search for the defect's structures."]}}